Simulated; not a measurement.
{"formula": "LiCdBO3", "space_group": "P-6", "property": "dielectric response", "method": {"name": "r²SCAN perturbation theory, at 0 K", "program": "dft", "known_error": "In our tests against measurements, in r²SCAN, electronic permittivities of main-group and closed-shell compounds were typically 4% too high (65 crystals), and static ones under 20 were 4% off (85, mostly measured at room temperature)."}, "notes": ["The indices and the reflectance, at normal incidence, hold well below the gap and above the vibrations, and the polarisability is by Clausius and Mossotti's relation. A single permittivity is a mean over directions, and the single index and the reflectance follow from the mean electronic permittivity. The principal indices are listed lowest first, and the birefringence is their spread.", "Tensors have x along a and y in the plane of a and b, and a Born tensor is that of the atom at its site's listed position, with a row for each direction of the field. An element's sites are numbered in the structure's order.", "The listed frequencies are harmonic, at Γ and transverse, with each degenerate set given once. Stability away from Γ wasn't calculated.", "The static permittivity is for a cell that keeps its shape, so it leaves out any part from a piezoelectric strain.", "The remaining notes are on the crystal's structure and ground state.", "The gap in r²SCAN is typically 20 to 30% too narrow, by our tests."], "values": {"static_permittivity": 7.17, "electronic_permittivity": 3.15, "ionic_permittivity": 4.02, "refractive_index": 1.77, "principal_refractive_indices": [1.726, 1.797, 1.797], "birefringence": 0.071, "reflectance_below_the_gap": 0.078, "electronic_polarisability_Å3_per_formula_unit": 6.46, "static_permittivity_tensor": [[7.27, 0, 0], [0, 7.27, 0], [0, 0, 6.97]], "electronic_permittivity_tensor": [[3.23, 0, 0], [0, 3.23, 0], [0, 0, 2.98]], "born_charges_e": [{"site": "Li", "mean": 1.04, "tensor": [[1.08, 0.04, 0], [0.04, 1.07, 0], [0, 0, 0.97]]}, {"site": "Cd", "mean": 2.32, "tensor": [[2.3, 0.14, 0], [-0.17, 2.18, 0], [0, 0, 2.48]]}, {"site": "B1", "mean": 2.03, "tensor": [[2.86, -0.59, 0], [0.59, 2.86, 0], [0, 0, 0.37]]}, {"site": "B2", "mean": 2.04, "tensor": [[2.85, -0.64, 0], [0.64, 2.85, 0], [0, 0, 0.41]]}, {"site": "B3", "mean": 1.91, "tensor": [[2.57, -0.6, 0], [0.6, 2.57, 0], [0, 0, 0.6]]}, {"site": "O1", "mean": -1.82, "tensor": [[-2.03, -0.4, 0], [-0.72, -2.02, 0], [0, 0, -1.4]]}, {"site": "O2", "mean": -1.82, "tensor": [[-1.47, 0.31, 0], [0.02, -2.59, 0], [0, 0, -1.38]]}, {"site": "O3", "mean": -1.72, "tensor": [[-1.58, 0.2, 0], [-0.12, -2.45, 0], [0, 0, -1.13]]}], "infrared_active_frequencies_cm-1": [106, 136, 159, 218, 257, 275, 296, 376, 452, 474, 610, 624, 636, 719, 722, 726, 1226, 1282, 1325], "permittivity_that_each_adds": [0.01, 0.27, 0.0, 1.47, 0.66, 0.01, 0.0, 0.33, 0.15, 0.58, 0.01, 0.02, 0.0, 0.02, 0.04, 0.02, 0.42, 0.0, 0.01], "other_optical_frequencies_cm-1": [49, 74, 98, 131, 187, 260, 293, 316, 362, 380, 488, 490, 914, 932, 942], "highest_polar_longitudinal_frequency_cm-1": 1359}, "structure": {"cell": {"a": 8.312, "c": 3.255}, "sites": [["Li", "3j", 0.3832, 0.0413, 0], ["Cd", "3k", 0.0302, 0.7027, 0.5], ["B", "1a", 0, 0, 0], ["B", "1c", "1/3", "2/3", 0], ["B", "1f", "2/3", "1/3", 0.5], ["O", "3j", 0.1915, 0.1055, 0], ["O", "3j", 0.2276, 0.4755, 0], ["O", "3k", 0.5402, 0.1446, 0.5]], "relaxed_in": "r²SCAN", "starting_structure": "a measured one from the Crystallography Open Database"}, "ground_state": {"method": "r²SCAN", "program": "dft", "energy_above_hull_meV_per_atom": 0, "magnetic_order": "none"}, "notes_on_the_results": {"notes": ["Of the 4.02 that the ions add to the mean permittivity, 1.47 comes from the vibration at 218 cm⁻¹ (kinetic energy 47% O and 36% Cd), 0.66 from that at 257 cm⁻¹ (64% O, 19% Cd and 18% B) and 0.58 from that at 474 cm⁻¹ (85% Li and 13% O). The lowest vibration that adds 0.1 or more is at 136 cm⁻¹ (57% O, 18% Cd, 13% B and 12% Li), and adds 0.27. The polar vibrations' mean frequency, weighted by what each adds and taken over inverse squares, is 255 cm⁻¹.", "The lowest optical vibration's kinetic energy is 79% Cd and 21% O, and the highest one's 73% B and 27% O."]}, "run_times": {"this_property": ["r²SCAN DFPT Γ-point phonons, permittivity and Born charges with their ground state (18 atoms, 63 k-points, further k-points of its own for the field's response): 1.8 min on 4 vCPUs (Intel Xeon Platinum 8488C)."]}}